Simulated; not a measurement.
{"material": "amorphous Si₂Ta₂O₉ on Ge", "family": "amorphous insulators on silicon, germanium and other cubic channels", "design": {"channel": "Ge", "host": "Si", "guest": "Ta", "share": 0.5, "nitrogen": 0}, "what": "one periodic stack of amorphous Si₂Ta₂O₉ and Ge(001), with two interfaces", "formula": "Ta20Ge88O106Si20", "method": "A stack is periodic, with two abrupt interfaces on Ge(001), and has no native oxide, interlayer, hydrogen or fixed charge. The insulator has just enough extra anions to take the electrons of the faces' cut bonds. The insulator was melted and quenched between the faces by the learned potential PET-MAD, with every mass set to 25 u, under restraints that keep the channel whole, its back bonds free of anions, the anions apart and the film unpolarised. Then r²SCAN relaxed it for up to about eight steps at one k-point, with the channel's inner planes held, and lined up the two sides by the potentials at their atoms. The insulator's edges are medians over 6 cells of the glass alone, which PET-MAD quenched and r²SCAN relaxed. They are from PBE0 with 1/ε∞ of exact exchange, in one snapshot of PET-MAD's zero-point and 300 K vibrations. The channel's edges are HSE06's at r²SCAN's lattice, with the valence edge raised as spin–orbit coupling raises r²SCAN's. The code is our DFT code, but for the channel's lattice and spin–orbit shift and the glass's ε∞, which are VASP's.", "check_against_measurements": {"summary": "This method failed its check, against internal photoemission from one group on 12 channels and photoemission from seven groups on silicon. Between channels, a change in the insulator's conduction edge over the channel's valence edge was 0.68 eV off (root mean square), where 0.5 was allowed and predicting no change gives 0.70. A change of insulator was 0.69 eV off for electrons, against 0.64, and 0.87 for holes, against 0.92. Without silica, both were about twice as far off as predicting no change. Against internal photoemission, the conduction edges of insulators other than silica lay 0.5 eV too low on silicon, on average, and 0.5 eV too high on germanium. Barriers for holes were 0.7 eV too high on average, and Al₂O₃'s and HfO₂'s on silicon 0.9 to 2.3 eV too high. Nine of the alloy channels weren't compared, SiGe among them. The channel's gap, which the barrier for electrons subtracts, is unchecked, as are the density, the permittivity and the bonds.", "properties": {}}, "caveats": ["The potential feels no long-range field, and it sets where the ions near the interface end up, and so the interface's dipole. Melting eight pairs again in r²SCAN moved their mean barriers by up to 0.7 eV, and the standard errors leave that out.", "A stack has a gap if r²SCAN gives it over 0.3 eV at its one k-point. The others are averaged in, and the mean is unsound if they are the majority.", "By our own rule, a cell is partly crystallised if its cations' strongest Bragg peak is over half a perfect crystal's. Glassy ones have 0.15 to 0.4 of it, and some lie between.", "The hybrid's gaps of these glasses can miss those of real films by about 2 eV either way. Silica's is 9.9 eV against a measured 8.9 (Afanas'ev and Stesmans, 2000)."], "this_stack": {"electron_barrier_ev": 2.101, "hole_barrier_ev": 4.037, "r2scan_gap_at_one_k_point_ev": 0.783}, "mean_of_all_stacks": {"electron_barrier_ev": 1.93, "hole_barrier_ev": 4.209, "percent_with_a_gap": 100.0}, "partly_crystallised": false, "strongest_bragg_peak_of_the_cations": 0.22, "mean_atom_of_the_channel_faces": {"bonds_to_insulator_anions": 2.062, "bonds_to_insulator_cations": 0.0, "bonds_along_the_face": 0.0, "share_with_under_four_bonds": 0.0}, "largest_force_left_ev_angstrom": 0.21, "quench_ps": 13.8, "structure_from_learned_potential": {"lattice_angstrom": [[11.361, 0.0, 0.0], [0.0, 11.361, 0.0], [0.0, 0.0, 33.691]], "sites_fractional": [["Ge", 0.9659, 0.9713, 0.4151], ["Ge", 0.2699, 0.2852, 0.4273], ["Ge", 0.9931, 0.5063, 0.4129], ["Ge", 0.2826, 0.7812, 0.4241], ["Ge", 0.4806, 0.0048, 0.425], ["Ge", 0.8064, 0.2801, 0.4248], ["Ge", 0.562, 0.5593, 0.4252], ["Ge", 0.7591, 0.7673, 0.4102], ["Ge", 0.1404, 0.3887, 0.3783], ["Ge", 0.3651, 0.133, 0.3828], ["Ge", 0.1293, 0.8728, 0.3808], ["Ge", 0.3931, 0.6361, 0.3829], ["Ge", 0.6364, 0.3813, 0.3874], ["Ge", 0.8812, 0.1325, 0.3763], ["Ge", 0.6206, 0.8978, 0.3791], ["Ge", 0.8743, 0.6309, 0.3716], ["Ge", 0.0124, 0.2576, 0.3371], ["Ge", 0.2483, 0.0043, 0.3387], ["Ge", 0.0078, 0.754, 0.3358], ["Ge", 0.2635, 0.5128, 0.3379], ["Ge", 0.5023, 0.2556, 0.3421], ["Ge", 0.7515, 0.0094, 0.3363], ["Ge", 0.5059, 0.7601, 0.3377], ["Ge", 0.7472, 0.4962, 0.3369], ["Ge", 0.125, 0.125, 0.2951], ["Ge", 0.375, 0.375, 0.2951], ["Ge", 0.125, 0.625, 0.2951], ["Ge", 0.375, 0.875, 0.2951], ["Ge", 0.625, 0.125, 0.2951], ["Ge", 0.875, 0.375, 0.2951], ["Ge", 0.625, 0.625, 0.2951], ["Ge", 0.875, 0.875, 0.2951], ["Ge", 0.0, 0.0, 0.2529], ["Ge", 0.25, 0.25, 0.2529], ["Ge", 0.0, 0.5, 0.2529], ["Ge", 0.25, 0.75, 0.2529], ["Ge", 0.5, 0.0, 0.2529], ["Ge", 0.75, 0.25, 0.2529], ["Ge", 0.5, 0.5, 0.2529], ["Ge", 0.75, 0.75, 0.2529], ["Ge", 0.125, 0.375, 0.2108], ["Ge", 0.375, 0.125, 0.2108], ["Ge", 0.125, 0.875, 0.2108], ["Ge", 0.375, 0.625, 0.2108], ["Ge", 0.625, 0.375, 0.2108], ["Ge", 0.875, 0.125, 0.2108], ["Ge", 0.625, 0.875, 0.2108], ["Ge", 0.875, 0.625, 0.2108], ["Ge", 0.0, 0.25, 0.1686], ["Ge", 0.25, 0.0, 0.1686], ["Ge", 0.0, 0.75, 0.1686], ["Ge", 0.25, 0.5, 0.1686], ["Ge", 0.5, 0.25, 0.1686], ["Ge", 0.75, 0.0, 0.1686], ["Ge", 0.5, 0.75, 0.1686], ["Ge", 0.75, 0.5, 0.1686], ["Ge", 0.125, 0.125, 0.1265], ["Ge", 0.375, 0.375, 0.1265], ["Ge", 0.125, 0.625, 0.1265], ["Ge", 0.375, 0.875, 0.1265], ["Ge", 0.625, 0.125, 0.1265], ["Ge", 0.875, 0.375, 0.1265], ["Ge", 0.625, 0.625, 0.1265], ["Ge", 0.875, 0.875, 0.1265], ["Ge", 0.002, 0.9951, 0.0811], ["Ge", 0.2487, 0.2493, 0.0834], ["Ge", 0.0049, 0.4938, 0.0847], ["Ge", 0.249, 0.7484, 0.0836], ["Ge", 0.5074, 0.9908, 0.0859], ["Ge", 0.7494, 0.2495, 0.0842], ["Ge", 0.4995, 0.4989, 0.0832], ["Ge", 0.751, 0.7488, 0.0831], ["Ge", 0.1167, 0.364, 0.0394], ["Ge", 0.3839, 0.1196, 0.0478], ["Ge", 0.1227, 0.8607, 0.0376], ["Ge", 0.3714, 0.6212, 0.0423], ["Ge", 0.6248, 0.3733, 0.0417], ["Ge", 0.8686, 0.1214, 0.0415], ["Ge", 0.6152, 0.8599, 0.0404], ["Ge", 0.8795, 0.6183, 0.0446], ["Ge", 0.9631, 0.2624, 0.9965], ["Ge", 0.2578, 0.0021, 0.0056], ["Ge", 0.0111, 0.7107, 0.9961], ["Ge", 0.2281, 0.5118, 0.0016], ["Ge", 0.5148, 0.2258, 0.0036], ["Ge", 0.7176, 0.0162, 0.0025], ["Ge", 0.4895, 0.7299, 0.9914], ["Ge", 0.7717, 0.4812, 0.0027], ["O", 0.6531, 0.4585, 0.6433], ["Si", 0.946, 0.8668, 0.5384], ["O", 0.2328, 0.7411, 0.472], ["Si", 0.416, 0.2715, 0.8591], ["O", 0.4655, 0.9357, 0.7291], ["O", 0.4338, 0.732, 0.6857], ["Ta", 0.789, 0.8405, 0.7594], ["Si", 0.4222, 0.4299, 0.4886], ["O", 0.2997, 0.2987, 0.7099], ["O", 0.1979, 0.3339, 0.5444], ["O", 0.5071, 0.9427, 0.9137], ["O", 0.7776, 0.8046, 0.7068], ["O", 0.706, 0.235, 0.6594], ["O", 0.2903, 0.4871, 0.4942], ["O", 0.6564, 0.4479, 0.5649], ["O", 0.9098, 0.946, 0.7434], ["O", 0.3842, 0.8894, 0.4401], ["O", 0.9869, 0.1974, 0.9483], ["O", 0.6107, 0.782, 0.9553], ["Ta", 0.6711, 0.8961, 0.9154], ["O", 0.8613, 0.5252, 0.8943], ["O", 0.5794, 0.1027, 0.8044], ["O", 0.8403, 0.2216, 0.7309], ["O", 0.8763, 0.9789, 0.5168], ["O", 0.8216, 0.1634, 0.8087], ["O", 0.1771, 0.1235, 0.5939], ["O", 0.7085, 0.0203, 0.875], ["O", 0.0498, 0.7749, 0.689], ["O", 0.7649, 0.9638, 0.9542], ["O", 0.5132, 0.09, 0.4659], ["Ta", 0.1173, 0.8717, 0.8876], ["O", 0.9174, 0.309, 0.6658], ["Ta", 0.9063, 0.9198, 0.684], ["Si", 0.516, 0.9003, 0.6063], ["O", 0.9491, 0.8383, 0.874], ["O", 0.5354, 0.2974, 0.6061], ["O", 0.5454, 0.2194, 0.8683], ["O", 0.331, 0.0442, 0.7893], ["O", 0.8222, 0.2022, 0.4713], ["O", 0.4612, 0.3759, 0.531], ["O", 0.5166, 0.3089, 0.6863], ["O", 0.4927, 0.6001, 0.9589], ["O", 0.282, 0.8754, 0.5511], ["Si", 0.7629, 0.4449, 0.8707], ["O", 0.2897, 0.8637, 0.8972], ["O", 0.444, 0.8492, 0.8149], ["O", 0.7386, 0.7488, 0.8969], ["Ta", 0.5265, 0.0681, 0.5254], ["Si", 0.827, 0.2108, 0.6831], ["O", 0.1218, 0.6096, 0.9818], ["Si", 0.1774, 0.4014, 0.5026], ["O", 0.0698, 0.4912, 0.5086], ["O", 0.0606, 0.927, 0.5565], ["O", 0.4862, 0.013, 0.5796], ["O", 0.4431, 0.4374, 0.7501], ["Ta", 0.9374, 0.1213, 0.5011], ["O", 0.0725, 0.1454, 0.8061], ["Si", 0.6008, 0.3251, 0.6484], ["O", 0.3014, 0.6269, 0.6279], ["Si", 0.4144, 0.3842, 0.7068], ["Ta", 0.1127, 0.6556, 0.4975], ["O", 0.5158, 0.5273, 0.4742], ["O", 0.7324, 0.6473, 0.6053], ["Ta", 0.2786, 0.7454, 0.5879], ["O", 0.1044, 0.1281, 0.5203], ["O", 0.0818, 0.2391, 0.7386], ["Ta", 0.9074, 0.5576, 0.7991], ["O", 0.9932, 0.7639, 0.5075], ["O", 0.0843, 0.9401, 0.9383], ["Ta", 0.6889, 0.1598, 0.8458], ["O", 0.9923, 0.6118, 0.8396], ["O", 0.5936, 0.6539, 0.8032], ["O", 0.9884, 0.5944, 0.7479], ["O", 0.6702, 0.6665, 0.4386], ["O", 0.1412, 0.1054, 0.9965], ["Si", 0.3335, 0.3363, 0.9376], ["O", 0.2284, 0.3946, 0.7761], ["Ta", 0.1251, 0.1113, 0.9388], ["Si", 0.7217, 0.5057, 0.6038], ["O", 0.13, 0.0667, 0.8821], ["O", 0.3053, 0.0224, 0.9527], ["O", 0.6543, 0.8663, 0.6058], ["Ta", 0.618, 0.6218, 0.923], ["O", 0.3998, 0.4963, 0.6781], ["O", 0.226, 0.243, 0.9333], ["Ta", 0.4665, 0.6861, 0.8287], ["O", 0.4425, 0.7818, 0.5931], ["O", 0.8319, 0.7066, 0.7879], ["O", 0.1662, 0.3034, 0.4676], ["O", 0.062, 0.6104, 0.4441], ["Si", 0.1814, 0.3375, 0.734], ["O", 0.1239, 0.441, 0.7072], ["Si", 0.376, 0.9101, 0.9312], ["O", 0.4025, 0.3396, 0.4507], ["Ta", 0.486, 0.9778, 0.7832], ["O", 0.6216, 0.951, 0.5181], ["O", 0.1037, 0.7055, 0.8997], ["O", 0.2837, 0.4551, 0.9571], ["O", 0.7637, 0.3015, 0.869], ["O", 0.2313, 0.6434, 0.7018], ["O", 0.6374, 0.4897, 0.8884], ["O", 0.9518, 0.3855, 0.7884], ["Si", 0.4121, 0.874, 0.6896], ["O", 0.1624, 0.9107, 0.8322], ["Si", 0.148, 0.8674, 0.6688], ["O", 0.9813, 0.5417, 0.6572], ["O", 0.9367, 0.2281, 0.549], ["O", 0.3421, 0.0835, 0.5232], ["O", 0.0612, 0.3602, 0.6118], ["Si", 0.7701, 0.7857, 0.6038], ["O", 0.3167, 0.1698, 0.8545], ["O", 0.8477, 0.0704, 0.6734], ["O", 0.6135, 0.2118, 0.5391], ["O", 0.3825, 0.8255, 0.9704], ["O", 0.9297, 0.7164, 0.9511], ["O", 0.8591, 0.8371, 0.6377], ["O", 0.8475, 0.8012, 0.5639], ["Si", 0.5695, 0.333, 0.5602], ["O", 0.4728, 0.9332, 0.6513], ["O", 0.6514, 0.9051, 0.7766], ["O", 0.7236, 0.5601, 0.9615], ["O", 0.1957, 0.6581, 0.5488], ["O", 0.8515, 0.4462, 0.6039], ["Ta", 0.0867, 0.2478, 0.5722], ["O", 0.016, 0.0576, 0.4557], ["O", 0.4213, 0.3444, 0.8183], ["O", 0.6153, 0.1218, 0.9833], ["Si", 0.9504, 0.4157, 0.6363], ["Si", 0.3461, 0.6249, 0.6736], ["O", 0.2695, 0.8945, 0.6914], ["O", 0.8643, 0.3739, 0.9808], ["Ta", 0.0704, 0.5965, 0.7012], ["Ta", 0.2123, 0.0229, 0.5489], ["O", 0.1802, 0.8274, 0.6238], ["Ta", 0.2036, 0.0713, 0.8277], ["O", 0.4436, 0.2815, 0.9617], ["O", 0.7759, 0.4899, 0.8243], ["Ta", 0.9463, 0.229, 0.7757], ["O", 0.3574, 0.5676, 0.8101], ["O", 0.3785, 0.3642, 0.8933], ["O", 0.862, 0.8658, 0.4342], ["Ta", 0.9375, 0.6837, 0.8957], ["Si", 0.3605, 0.4384, 0.7895], ["O", 0.9013, 0.3997, 0.4371], ["O", 0.5059, 0.6873, 0.8826], ["O", 0.0591, 0.9786, 0.6685]]}, "structure_after_r2scan": {"lattice_angstrom": [[11.361, 0.0, 0.0], [0.0, 11.361, 0.0], [0.0, 0.0, 33.691]], "sites_fractional": [["Ge", 0.9684, 0.9616, 0.4161], ["Ge", 0.2774, 0.2812, 0.4234], ["Ge", 0.988, 0.5025, 0.4113], ["Ge", 0.2829, 0.7746, 0.4232], ["Ge", 0.4793, 0.9938, 0.4224], ["Ge", 0.8121, 0.2719, 0.4262], ["Ge", 0.5683, 0.5508, 0.4254], ["Ge", 0.759, 0.7589, 0.4091], ["Ge", 0.1417, 0.3881, 0.3786], ["Ge", 0.3675, 0.1259, 0.3811], ["Ge", 0.1293, 0.8663, 0.3808], ["Ge", 0.397, 0.6301, 0.3841], ["Ge", 0.6405, 0.3746, 0.3882], ["Ge", 0.8849, 0.1257, 0.3778], ["Ge", 0.6219, 0.8906, 0.3787], ["Ge", 0.8719, 0.6251, 0.3693], ["Ge", 0.0118, 0.2556, 0.3375], ["Ge", 0.2461, 0.0003, 0.3378], ["Ge", 0.0061, 0.7516, 0.3349], ["Ge", 0.2636, 0.5123, 0.3375], ["Ge", 0.5027, 0.2541, 0.3412], ["Ge", 0.7511, 0.0079, 0.3365], ["Ge", 0.504, 0.757, 0.3372], ["Ge", 0.7437, 0.4911, 0.3356], ["Ge", 0.125, 0.125, 0.2951], ["Ge", 0.375, 0.375, 0.2951], ["Ge", 0.125, 0.625, 0.2951], ["Ge", 0.375, 0.875, 0.2951], ["Ge", 0.625, 0.125, 0.2951], ["Ge", 0.875, 0.375, 0.2951], ["Ge", 0.625, 0.625, 0.2951], ["Ge", 0.875, 0.875, 0.2951], ["Ge", 0.0, 0.0, 0.2529], ["Ge", 0.25, 0.25, 0.2529], ["Ge", 0.0, 0.5, 0.2529], ["Ge", 0.25, 0.75, 0.2529], ["Ge", 0.5, 0.0, 0.2529], ["Ge", 0.75, 0.25, 0.2529], ["Ge", 0.5, 0.5, 0.2529], ["Ge", 0.75, 0.75, 0.2529], ["Ge", 0.125, 0.375, 0.2108], ["Ge", 0.375, 0.125, 0.2108], ["Ge", 0.125, 0.875, 0.2108], ["Ge", 0.375, 0.625, 0.2108], ["Ge", 0.625, 0.375, 0.2108], ["Ge", 0.875, 0.125, 0.2108], ["Ge", 0.625, 0.875, 0.2108], ["Ge", 0.875, 0.625, 0.2108], ["Ge", 0.0, 0.25, 0.1686], ["Ge", 0.25, 0.0, 0.1686], ["Ge", 0.0, 0.75, 0.1686], ["Ge", 0.25, 0.5, 0.1686], ["Ge", 0.5, 0.25, 0.1686], ["Ge", 0.75, 0.0, 0.1686], ["Ge", 0.5, 0.75, 0.1686], ["Ge", 0.75, 0.5, 0.1686], ["Ge", 0.125, 0.125, 0.1265], ["Ge", 0.375, 0.375, 0.1265], ["Ge", 0.125, 0.625, 0.1265], ["Ge", 0.375, 0.875, 0.1265], ["Ge", 0.625, 0.125, 0.1265], ["Ge", 0.875, 0.375, 0.1265], ["Ge", 0.625, 0.625, 0.1265], ["Ge", 0.875, 0.875, 0.1265], ["Ge", 0.0026, 0.9954, 0.0817], ["Ge", 0.2473, 0.2503, 0.0843], ["Ge", 0.0037, 0.4951, 0.085], ["Ge", 0.2513, 0.7471, 0.0833], ["Ge", 0.5068, 0.9918, 0.0858], ["Ge", 0.7499, 0.2486, 0.0848], ["Ge", 0.4994, 0.4994, 0.0843], ["Ge", 0.7491, 0.7517, 0.0839], ["Ge", 0.1175, 0.3661, 0.0397], ["Ge", 0.3826, 0.1225, 0.0482], ["Ge", 0.1227, 0.8608, 0.038], ["Ge", 0.3767, 0.6213, 0.0412], ["Ge", 0.6242, 0.374, 0.0432], ["Ge", 0.8703, 0.1221, 0.0415], ["Ge", 0.615, 0.8607, 0.0395], ["Ge", 0.8768, 0.6214, 0.0456], ["Ge", 0.9611, 0.2688, 0.9987], ["Ge", 0.2546, 0.0049, 0.0079], ["Ge", 0.0107, 0.7099, 0.9978], ["Ge", 0.2283, 0.5139, 0.0032], ["Ge", 0.5131, 0.2304, 0.0049], ["Ge", 0.7159, 0.0208, 0.0037], ["Ge", 0.4906, 0.7339, 0.99], ["Ge", 0.7687, 0.4842, 0.0049], ["O", 0.6497, 0.4402, 0.6372], ["Si", 0.9159, 0.8657, 0.5324], ["O", 0.2248, 0.7302, 0.4706], ["Si", 0.407, 0.2782, 0.859], ["O", 0.4248, 0.9465, 0.7247], ["O", 0.4069, 0.7305, 0.6896], ["Ta", 0.7402, 0.8051, 0.7591], ["Si", 0.4348, 0.4118, 0.4855], ["O", 0.2883, 0.2956, 0.7101], ["O", 0.1875, 0.3381, 0.5445], ["O", 0.5027, 0.9487, 0.9162], ["O", 0.7451, 0.7626, 0.7072], ["O", 0.6886, 0.2224, 0.663], ["O", 0.3075, 0.4715, 0.4953], ["O", 0.6656, 0.4144, 0.5594], ["O", 0.8685, 0.9086, 0.7432], ["O", 0.3804, 0.884, 0.4406], ["O", 0.9862, 0.2036, 0.9504], ["O", 0.6104, 0.786, 0.9548], ["Ta", 0.6673, 0.9011, 0.9158], ["O", 0.8337, 0.5324, 0.896], ["O", 0.5595, 0.1057, 0.8033], ["O", 0.8389, 0.2105, 0.7295], ["O", 0.8364, 0.9656, 0.5091], ["O", 0.8023, 0.1674, 0.8077], ["O", 0.1867, 0.1089, 0.5882], ["O", 0.6983, 0.0198, 0.8732], ["O", 0.0227, 0.7567, 0.6853], ["O", 0.7588, 0.9724, 0.9539], ["O", 0.5235, 0.0775, 0.463], ["Ta", 0.1149, 0.874, 0.8901], ["O", 0.9071, 0.2718, 0.6605], ["Ta", 0.8722, 0.8914, 0.6857], ["Si", 0.4898, 0.8797, 0.6024], ["O", 0.9452, 0.8421, 0.8773], ["O", 0.5382, 0.2718, 0.6012], ["O", 0.5292, 0.2123, 0.8697], ["O", 0.3115, 0.0481, 0.7898], ["O", 0.8379, 0.1969, 0.4731], ["O", 0.4736, 0.3388, 0.5247], ["O", 0.4928, 0.3071, 0.6776], ["O", 0.4854, 0.6165, 0.9512], ["O", 0.2325, 0.8601, 0.5481], ["Si", 0.7442, 0.4441, 0.8711], ["O", 0.2867, 0.8643, 0.9004], ["O", 0.4332, 0.8517, 0.8099], ["O", 0.7425, 0.7529, 0.8992], ["Ta", 0.5227, 0.0407, 0.5208], ["Si", 0.8125, 0.187, 0.6827], ["O", 0.1241, 0.6135, 0.9837], ["Si", 0.1884, 0.3938, 0.5002], ["O", 0.0787, 0.4828, 0.4988], ["O", 0.0218, 0.9586, 0.543], ["O", 0.4689, 0.9939, 0.5754], ["O", 0.4491, 0.4203, 0.7467], ["Ta", 0.9356, 0.0986, 0.5042], ["O", 0.0465, 0.1393, 0.8107], ["Si", 0.5923, 0.31, 0.644], ["O", 0.2601, 0.6356, 0.6333], ["Si", 0.4017, 0.3803, 0.7033], ["Ta", 0.0981, 0.6517, 0.4939], ["O", 0.5303, 0.5111, 0.4747], ["O", 0.7302, 0.6229, 0.5967], ["Ta", 0.2406, 0.733, 0.5864], ["O", 0.1076, 0.14, 0.5165], ["O", 0.0829, 0.232, 0.7454], ["Ta", 0.8937, 0.5579, 0.8021], ["O", 0.9775, 0.757, 0.5082], ["O", 0.0805, 0.9433, 0.9405], ["Ta", 0.6721, 0.1592, 0.8448], ["O", 0.9837, 0.6003, 0.8434], ["O", 0.6071, 0.6942, 0.7847], ["O", 0.961, 0.5898, 0.7484], ["O", 0.6733, 0.6602, 0.4391], ["O", 0.1362, 0.1061, 0.9988], ["Si", 0.3333, 0.3412, 0.9391], ["O", 0.2364, 0.3949, 0.7775], ["Ta", 0.1234, 0.1164, 0.9415], ["Si", 0.7236, 0.481, 0.5979], ["O", 0.1325, 0.0698, 0.885], ["O", 0.3015, 0.0275, 0.955], ["O", 0.623, 0.8298, 0.6015], ["Ta", 0.6237, 0.6222, 0.9213], ["O", 0.3758, 0.4993, 0.6792], ["O", 0.2267, 0.2464, 0.9371], ["Ta", 0.485, 0.6958, 0.8189], ["O", 0.4035, 0.7696, 0.5897], ["O", 0.8286, 0.71, 0.7955], ["O", 0.185, 0.2928, 0.4663], ["O", 0.0372, 0.6201, 0.442], ["Si", 0.177, 0.3334, 0.7376], ["O", 0.1073, 0.433, 0.7133], ["Si", 0.3725, 0.9155, 0.9339], ["O", 0.4131, 0.3355, 0.4446], ["Ta", 0.4661, 0.9863, 0.7783], ["O", 0.5967, 0.9094, 0.5146], ["O", 0.099, 0.7072, 0.9007], ["O", 0.2851, 0.4604, 0.9586], ["O", 0.7474, 0.3009, 0.8692], ["O", 0.2063, 0.6363, 0.7083], ["O", 0.6171, 0.4832, 0.8896], ["O", 0.9351, 0.3836, 0.7895], ["Si", 0.3823, 0.8722, 0.6861], ["O", 0.1559, 0.9139, 0.8349], ["Si", 0.1116, 0.8559, 0.6634], ["O", 0.9641, 0.5105, 0.6603], ["O", 0.9355, 0.2011, 0.5542], ["O", 0.3414, 0.0574, 0.5147], ["O", 0.0646, 0.3411, 0.6143], ["Si", 0.7487, 0.7652, 0.6006], ["O", 0.2983, 0.1895, 0.8508], ["O", 0.8128, 0.044, 0.6763], ["O", 0.6232, 0.1739, 0.5376], ["O", 0.3805, 0.8341, 0.9737], ["O", 0.9274, 0.7116, 0.9527], ["O", 0.8222, 0.8125, 0.6386], ["O", 0.833, 0.8045, 0.5643], ["Si", 0.5789, 0.2993, 0.5553], ["O", 0.4516, 0.9181, 0.6475], ["O", 0.6242, 0.9182, 0.7671], ["O", 0.7112, 0.5615, 0.9641], ["O", 0.1734, 0.6358, 0.5481], ["O", 0.8538, 0.4238, 0.6014], ["Ta", 0.0878, 0.2361, 0.5715], ["O", 0.0194, 0.0312, 0.4599], ["O", 0.4319, 0.356, 0.8198], ["O", 0.6141, 0.1269, 0.9852], ["Si", 0.9452, 0.3879, 0.6358], ["Si", 0.3158, 0.6262, 0.6775], ["O", 0.239, 0.8832, 0.6823], ["O", 0.8642, 0.3808, 0.9824], ["Ta", 0.0471, 0.5834, 0.7028], ["Ta", 0.2056, 0.019, 0.5406], ["O", 0.1286, 0.8209, 0.617], ["Ta", 0.1877, 0.0771, 0.8289], ["O", 0.4458, 0.2888, 0.9626], ["O", 0.7558, 0.4925, 0.825], ["Ta", 0.9336, 0.2274, 0.7765], ["O", 0.3807, 0.5736, 0.8023], ["O", 0.3721, 0.3685, 0.8941], ["O", 0.8639, 0.8544, 0.433], ["Ta", 0.9318, 0.6865, 0.8968], ["Si", 0.3714, 0.4368, 0.7868], ["O", 0.8986, 0.3982, 0.4369], ["O", 0.5346, 0.6953, 0.8706], ["O", 0.0205, 0.9632, 0.6694]]}, "definitions": "The barrier for holes is the channel's valence edge less the insulator's, and that for electrons is the insulator's conduction edge less the channel's. By our own rule, the glass's valence edge passes over one filled level for every 20 anions, which in oxides usually puts it 0.2 to 0.7 eV under the highest, and with nitrogen can put it further. Its conduction edge passes over up to as many empty levels that are spread over fewer than ten atoms.", "run_times": ["r²SCAN and HSE06 on the channel's crystal in our DFT code (8 atoms): 44 s on 16 vCPUs (Intel Xeon).", "melt, quench and vibrations of the glass with PET-MAD, 6 runs (104 atoms): 1,718 to 2,191 s each on 4 vCPUs (AMD EPYC).", "r²SCAN relaxation of the glass in our DFT code, 6 runs (104 atoms): 182 to 539 s each on 16 vCPUs (AMD EPYC, Intel Xeon).", "levels of the glass in our DFT code, once with HSE06 and twice with dielectric-dependent PBE0, 6 runs (104 atoms): 229 to 577 s each on 16 vCPUs (AMD EPYC, Intel Xeon).", "melt and quench of the insulator on the channel with PET-MAD, 10 runs (234 atoms): 741 to 1,506 s each on 16 vCPUs (AMD EPYC, Intel Xeon).", "r²SCAN relaxation of the stack in our DFT code, 10 runs (234 atoms): 200 to 891 s each on 16 vCPUs (AMD EPYC, Intel Xeon)."]}